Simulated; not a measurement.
{"title": "Electromigration: the electrons' wind on dissolved Re as it jumps into a vacancy of W", "method": "Plane-wave PAW DFT, at 570 eV with a Fermi–Dirac smearing of 0.1 eV and no spin–orbit coupling, in a cell of 64 sites at the cold lattice. r²SCAN relaxed this named jump's ends, from shaken starts, and its path, by a nudged elastic band of five images, and searched its start and top for lower electronic states. Other routes through the crystal weren't searched here. On a spline through that band, and with no further relaxation, 9 images (half of them by symmetry) gave self-consistent Hamiltonians on 5×5×5 k-points, which the program projected on s, p and d orbitals on 2×2×2. The highest energy is that of a parabola through the top three. The wind is from our own script, and not from that program. It sets each Hamiltonian into the infinite crystal, solves for the scattered waves at the Fermi level (broadened by 0.06 eV) to all orders, fills them as a current would with one relaxation time for all, and sums their work on the atom and its yielding neighbours. Between images it interpolates the Hamiltonians by a cubic, and takes more points of that wherever the force peaks. PBEsol, RPBE and LAK take the same path, scaled to each one's own volume of the crystal, and start from the same spin state. This is a jump in the bulk, whereas atoms in a thin line mostly move along its boundaries and faces. LAK's energies aren't given.", "our tests": "From cells of 64 sites to ones of 108 or 125, r²SCAN's K changed by 1 to 11% for the own atoms of Al, Cu and Mo, by 9 µΩ·cm (over half of a value near zero) for Rh's, and by 40% for Ni in NiAl. From about 100 sites to twice as many, it changed by 7% for that jump and by 4% for one of Al in CuAl2. Twice as many images changed it by 2% or less for Mn in Cu and Nb in Al3Nb, by 3 and 12 µΩ·cm (17% and nearly all, of values near zero) for Ir in IrAl and Rh in RhSi, and by 6 to 48% for Co in Cu, Rh, Ir, W and Co2Si, whose electronic state seems to switch on the way. A band of 11 images changed it by at most 5% in five crooked jumps, and twice the broadening raised Mo's by 11%. On unrelaxed jumps in PBEsol, a rough second route through the program's own linear response gave the force at the top within about 15% in Cu and Al and 35% in Mo. The single relaxation time is untested, and matters most where electrons and holes nearly cancel.", "lab check": "This method missed its lab check. Against 14 firmly measured effective charges times resistivities, nearly all in noble or simple metals, the main method had the wrong sign in 1 (sodium, whose cold cell distorted), and erred by a factor of 1.7 on average, with a wrong sign counted as tenfold. Against 14 less certain ones it had the wrong sign in 4, and the factor was 3.3. In transition metals its sign was wrong in 3 of 4. Most measurements include the direct force, and laboratories differ severalfold. We found none for Ru, Mo, Rh, Ir, W or a compound.", "host": {"formula": "W", "structure": "bcc", "space group": "Im-3m (229)", "a, b and c in r²SCAN, Å": [3.169, 3.169, 3.169]}, "jump": {"sites": "from the W site to another", "length, Å": 2.74, "in units of a, b and c": [0.5, 0.5, 0.5]}, "result": {"about": "K is the current's work over the whole jump, divided by the jump's length, the charge e and the current density. It's negative where the atom is pushed along the electrons' flow, towards the anode, and K over the metal's resistivity is the wind's part of this jump's effective charge Z*. The field's direct force isn't in it. An element's measured Z* combines all the jumps that carry it through the crystal, and a solute's also has the flow of vacancies around it.", "the wind's coefficient K, in µΩ·cm, for a current along the jump": {"r²SCAN": -39, "PBEsol": -1, "RPBE": -22, "LAK": -92}, "K with the Fermi level 0.05 eV lower and higher, in r²SCAN": [-50, -23], "direction": "The direction is uncertain, as a value lies within 20 µΩ·cm of zero or changes sign with the Fermi level. K's real sign may be the opposite, since this method often had the wrong sign against the few, uncertain measurements in transition metals.", "the size of its mean force at 10 MA/cm², in r²SCAN, eV/µm": 0.039, "the highest energy over the start, with no current, eV": {"r²SCAN": 2.03, "PBEsol": 1.8, "RPBE": 1.75}, "rates": {"about": "The common logarithm of (kT/h) exp(−E/kT), per second, for this jump once the vacancy is there, with the highest energy as E. The prefactor is assumed, so it may be a power of ten or two off. In our tests, larger cells changed such barriers by up to 7%, or by up to about 2.5 powers of ten at 105 °C.", "105 °C": {"r²SCAN": -14.2, "PBEsol": -11.1, "RPBE": -10.4}, "400 °C": {"r²SCAN": -2.1, "PBEsol": -0.3, "RPBE": 0.0}}}, "along the path, in r²SCAN": {"the atom's progress along the jump at each image, Å": [0.0, 0.33, 0.68, 1.03, 1.38, 1.72, 2.07, 2.42, 2.75], "energy at each image, eV": [0.0, 0.62, 1.54, 1.98, 1.98, 1.98, 1.54, 0.62, 0.0], "K in each stretch between images, µΩ·cm": [-90, -106, -20, 61, 60, -20, -106, -92], "its nearest atoms in r²SCAN, Å": {"at the start": ["3 W at 2.71", "1 W at 2.72", "3 W at 2.74", "3 W at 3.15", "3 W at 3.17"], "at the top": ["1 W at 2.65", "2 W at 2.66", "3 W at 2.68"]}, "the whole defect's resistivity, µΩ·cm per at.%": {"by our script, with Ziman's formula, along the jump": {"at the start": 14.4, "at the middle image": 18.7}}}, "series": ["The electrons' wind on dissolved Re in conductors for wiring", "The electrons' wind on atoms that jump 2.74 Å into a vacancy of W"], "structures, in r²SCAN": {"crystal": {"primitive vectors, Å": [[-1.5845, 1.5845, 1.5845], [1.5845, -1.5845, 1.5845], [1.5845, 1.5845, -1.5845]], "atoms, Å": ["W 0 0 0"], "supercell, in primitive vectors": [[4, 0, 0], [0, 4, 0], [0, 0, 4]]}, "the jump's two sites, Å": [[0.0, 0.0, 0.0], [1.5845, 1.5845, 1.5845]], "the atom and its nearest at the start, from its first site": ["Re -0.002 -0.002 -0.002", "W 1.575 1.576 -1.545", "W -1.546 1.576 1.575", "W 1.576 -1.545 1.577", "W -1.575 -1.575 -1.575", "W -1.578 -1.578 1.586", "W -1.578 1.585 -1.578", "W 1.585 -1.578 -1.578", "W 3.147 0.019 0.019", "W 0.016 3.149 0.017", "W 0.017 0.017 3.148", "W -3.174 -0.003 -0.002", "W -0.002 -3.173 -0.002", "W -0.002 -0.002 -3.174", "W 0.012 3.151 3.151"], "the atom and its nearest at the top, from its first site": ["Re 0.656 0.656 0.654", "W 1.601 1.602 -1.639", "W -1.639 1.602 1.601", "W 1.602 -1.639 1.603", "W 3.171 -0.004 -0.002", "W -0.004 3.172 -0.004", "W -0.003 -0.003 3.169", "W -1.547 1.567 -1.546", "W 1.567 -1.546 -1.546", "W -1.547 -1.546 1.568", "W 3.124 3.122 0.026", "W 0.026 3.124 3.124", "W 3.125 0.026 3.125", "W -1.581 -1.582 -1.581", "W -0.001 -0.001 -3.149", "W -3.149 -0.001 0", "W -0.001 -3.149 0", "W 1.593 4.738 1.592", "W 4.739 1.592 1.592", "W 1.593 1.592 4.739", "W 3.176 3.176 3.176"]}, "run_times": ["r²SCAN relaxation of the perfect crystal (1 atoms): 5 s on 8 vCPUs (AMD EPYC).", "r²SCAN relaxations and nudged elastic band in the DFT code (63 atoms): 10,611 s on 16 vCPUs (Intel Xeon).", "r²SCAN single points along a jump, with their models in local orbitals, in the DFT code (63 atoms): 1,667 s on 16 vCPUs (AMD EPYC 9755).", "PBEsol stresses of the perfect crystal, for its volume, in the DFT code (1 atoms): 7 s on 8 vCPUs (AMD EPYC).", "PBEsol single points along a jump, with their models in local orbitals, in the DFT code (63 atoms): 1,199 s on 16 vCPUs (AMD EPYC 9755).", "RPBE stresses of the perfect crystal, for its volume, in the DFT code (1 atoms): 7 s on 8 vCPUs (AMD EPYC).", "RPBE single points along a jump, with their models in local orbitals, in the DFT code (63 atoms): 922 s on 16 vCPUs (Intel Xeon 6975P-C).", "LAK stresses of the perfect crystal, for its volume, in the DFT code (1 atoms): 7 s on 8 vCPUs (AMD EPYC).", "LAK single points along a jump, with their models in local orbitals, in the DFT code (63 atoms): 1,621 s on 16 vCPUs (AMD EPYC 9755).", "r²SCAN residual resistivity in the DFT code (63 atoms): 162 s on 16 vCPUs (Intel Xeon 6975P-C)."]}